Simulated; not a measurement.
{"material": "amorphous InGaZnO₄", "defect": "Te in place of Ga", "method": "These results are calculated by density functional theory, in the hybrid HSE06 unless a key names another functional. The film is modelled by 6 periodic cells, with no surface, which were chosen from 8 for a low energy and a wide gap. First the learned potential PET-MAD-S 1.6 quenched them from the melt at about 60 K/ps, with springs to keep hot anions from pairing. r²SCAN then aged each by keeping whichever of over 100 local disturbances lowered it, and r²SCAN+rVV10 relaxed it to zero stress. Plain r²SCAN then relaxed its atoms once more. Each site is a random Ga atom of a cell. The film only relaxes about the defect, and isn't melted or annealed with it, so an impurity that was there during growth may be bonded otherwise. Our plane-wave PAW DFT code relaxed each charge at fixed volume and spin, first in r²SCAN (500 eV) from distorted starts and from the neighbouring charges' structures, and then in HSE06 (450 eV) from the best of those, at the k-point (¼, ¼, ¼), with Γ too for the band edges. Spin–orbit coupling and zero-point motion are left out. Charged cells have Kumagai and Oba's correction, and vertical levels that of Gake et al., both in our own code, with the film's dielectric constants from perturbation theory in r²SCAN, at Γ in one to three of its cells.", "known_error": "In our tests, mostly on vacancies, H and main-group guests in oxides and nitrides, a site's thermodynamic level in HSE06 moved by 0.05 eV in VASP at the same structures (root mean square), by 0.2 in a cell four times as large, and by 0.2 with 60% more starts, which moved a mean of six sites by 0.1. Most hardly moved, and a few by 1 eV or more. Those starts moved HSE06's vertical levels by 0.4 eV, and formation energies in both HSE06 and r²SCAN by 0.2, apart from two sites in Si₃N₄. Where we compared them, HSE06's gaps of such cells lay from about 1.5 eV under measured ones (SiO₂ and AlN) to about 1 over (Nb₂O₅), so whether a level near an edge is in a real film's gap isn't settled.", "check_against_measurements": "In HSE06, eleven vertical levels in amorphous oxides were 0.9 eV from measured absorption, photoemission and detrapping energies (root mean square), which misses our bar of 0.6, though an absorption also has the attraction that these leave out. The error in a change was 1.2 eV, against 2.1 for predicting none. HSE06's thermodynamic levels in two silicate glasses failed against redox potentials in melts: under 80% of pairs were in order, and changes were worse than predicting none. A melt compensates each charge and these cells don't, and the errors follow the defect's charge, by about 1 eV for each unit.", "definitions": "A level is the Fermi level at which two relaxed charges are equal in energy, whatever barrier lies between them. A vertical level keeps the atoms of its first charge, and has no attraction between electron and hole. Each method's edges are its own highest filled and lowest empty levels of the same cell with nothing added. They can be tail states, and they and the film's own traps can lie on the miscoordinated atoms that a fast quench leaves. U is the level at which a charge gains an electron less that at which it loses one. It is given only at sites where every carrier is on or beside the defect, and the spin on the Te changes in both steps with no bond between anions made or broken, so its mean needn't be the difference of the mean levels. A carrier counts as spread if under about half of it lies in a sphere of 15 atoms' volume. So small a cell can't hold a shallow, hydrogen-like state. A state with no unpaired electron is spin-restricted. Each method has its own state of each charge, which is the lowest that it found, except that one with a spread carrier has to be 0.7 eV lower to count, and one with a carrier trapped elsewhere 0.5 eV. Charges that weren't tried can be lower, as the film itself can trap further carriers. A bond is any contact within 0.45 Å of the covalent radii's sum that no third atom bridges at over 80°. Formation energies have the Fermi level at the method's own valence edge, and exchange atoms with trigonal Te and α-Ga. They leave out what the glass itself gained, where undoing the defect shows a gain. If the Te held all the change, its formal valence would be the charge plus 3. An atom's spin or share is that in its Voronoi cell.", "charges_tried": ["+3", "+2", "+1", "0"], "site": "3 of 6", "place_angstrom": [9.48, 0.46, 6.67], "bonds_of_the_Ga_that_was_there_in_r2scan": "O at 1.88, O at 1.96, O at 2.00, O at 2.03, O at 2.03 Å", "the_host_cells_atoms_by_number_of_bonds_in_r2scan": {"Ga": {"4": 9, "5": 6}, "In": {"5": 5, "6": 10}, "O": {"3": 24, "4": 36}, "Zn": {"4": 10, "5": 5}}, "structure_before_relaxing_made_from_the_r2scan_host": {"lattice_angstrom": [[11.193, -0.262, -0.136], [-0.263, 10.803, -0.078], [-0.131, -0.079, 10.673]], "positions_angstrom": {"Ga1": [0.13, 7.38, 0.63], "Ga2": [2.57, 9.74, 6.59], "Ga3": [3.86, 1.04, 4.49], "Ga4": [5.54, 6.13, 0.78], "Ga5": [6.96, 1.76, 7.5], "Ga6": [9.32, 9.32, 11.38], "Ga7": [7.17, 3.53, 2.09], "Ga8": [4.3, 9.15, 3.38], "Ga9": [1.56, 3.1, 3.45], "Ga10": [9.74, 8.74, 3.86], "Ga11": [3.21, 8.13, 0.65], "Ga12": [6.94, 7.1, 3.56], "Ga13": [5.36, 2.3, 10.32], "Ga14": [8.97, 8.47, 6.85], "In15": [2.09, 1.77, 6.79], "In16": [7.76, 2.2, 4.61], "In17": [4.68, 3.79, 7.03], "In18": [1.55, 6.71, 3.29], "In19": [4.29, 6.9, 5.77], "In20": [10.52, 3.91, 1.05], "In21": [4.56, 4.21, 3.6], "In22": [0.8, 10.43, 9.0], "In23": [10.08, 5.67, 8.34], "In24": [3.47, 1.12, 1.37], "In25": [7.38, 5.16, 6.05], "In26": [1.71, 4.87, 6.41], "In27": [4.36, 10.01, 8.98], "In28": [6.05, 9.75, 5.97], "In29": [10.47, 2.58, 8.89], "O30": [6.67, 5.79, 10.16], "O31": [5.87, 8.57, 9.52], "O32": [6.16, 5.68, 4.44], "O33": [0.9, 1.2, 2.87], "O34": [2.98, 0.22, 8.07], "O35": [9.38, 7.53, 10.98], "O36": [10.04, 7.03, 6.79], "O37": [8.85, 4.21, 4.88], "O38": [2.71, 8.86, 9.72], "O39": [5.22, -0.16, 4.45], "O40": [5.42, 5.82, 7.2], "O41": [2.51, 4.77, 2.8], "O42": [8.6, 4.72, 1.95], "O43": [3.66, 4.84, 5.39], "O44": [9.15, 9.92, 8.02], "O45": [8.77, 7.16, 3.83], "O46": [5.62, 4.69, 1.85], "O47": [3.22, 7.77, 4.12], "O48": [0.42, 6.83, 9.6], "O49": [-0.2, 3.56, 3.12], "O50": [3.35, 2.34, 3.22], "O51": [8.77, 1.85, 7.92], "O52": [-0.13, 6.12, 1.99], "O53": [9.45, 4.27, 9.84], "O54": [0.45, 5.91, 4.91], "O55": [8.03, 5.49, 7.95], "O56": [7.86, 10.2, 0.2], "O57": [9.86, 1.55, 5.19], "O58": [4.2, 8.91, 6.79], "O59": [9.37, 9.59, 5.44], "O60": [5.9, 2.95, 8.68], "O61": [3.92, 3.08, 0.32], "O62": [7.15, 2.77, 0.35], "O63": [11.04, 4.04, 7.35], "O64": [5.83, 8.32, 4.36], "O65": [7.58, 0.6, 5.98], "O66": [0.3, 1.29, 7.91], "O67": [6.65, 3.17, 6.26], "O68": [9.58, 9.92, 2.47], "O69": [3.78, 6.37, 0.36], "O70": [10.19, 1.86, 0.18], "O71": [6.25, 0.13, 8.1], "O72": [2.97, 10.47, 2.74], "O73": [1.63, 8.0, 1.54], "O74": [8.46, 1.89, 2.61], "O75": [1.28, 3.08, 5.32], "O76": [-0.26, 9.97, 10.75], "O77": [1.03, 9.05, 7.35], "O78": [1.89, 1.07, 10.51], "O79": [2.33, 6.77, 6.89], "O80": [4.07, 2.02, 6.03], "O81": [2.71, 3.54, 7.93], "O82": [0.37, 8.59, 4.12], "O83": [4.63, 8.82, 1.57], "O84": [7.16, 8.22, 7.02], "O85": [6.14, 2.79, 3.45], "O86": [6.78, 7.31, 1.72], "O87": [5.08, 0.62, 0.07], "O88": [1.14, 3.99, 0.0], "O89": [2.34, 0.1, 5.33], "Zn90": [9.83, 5.36, 3.58], "Zn91": [2.28, 2.82, 9.67], "Zn92": [7.39, 9.79, 8.87], "Zn93": [10.49, 3.36, 5.53], "Zn94": [0.44, 1.03, 1.0], "Zn95": [2.74, 4.76, 0.84], "Zn96": [8.29, 6.26, 0.84], "Zn97": [6.44, 6.92, 8.48], "Zn98": [6.34, 9.05, 0.74], "Zn99": [7.48, 4.16, 9.4], "Zn100": [1.2, 10.24, 3.52], "Zn101": [8.39, 1.27, 0.77], "Zn102": [10.22, 1.29, 3.25], "Zn103": [0.48, 7.66, 5.94], "Zn104": [1.86, 7.53, 8.55], "Te105": [9.48, 0.46, 6.67]}}, "gap_in_hse06_ev": 2.7, "gap_in_r2scan_ev": 1.5, "levels": [{"charges": "+3/+2", "above_valence_edge_in_hse06_ev": 1.76, "below_conduction_edge_in_hse06_ev": 0.94, "above_valence_edge_in_r2scan_ev": 0.81}, {"charges": "+2/+1", "above_valence_edge_in_hse06_ev": 0.91, "below_conduction_edge_in_hse06_ev": 1.79, "above_valence_edge_in_r2scan_ev": 0.18}, {"charges": "+1/0", "above_valence_edge_in_hse06_ev": 3.62, "below_conduction_edge_in_hse06_ev": -0.92, "above_valence_edge_in_r2scan_ev": 2.64, "notes_on_hse06": ["Here it lies above the conduction edge, so charge 0 is at best metastable."]}, {"charges": "+3/+1", "above_valence_edge_in_hse06_ev": 1.33, "below_conduction_edge_in_hse06_ev": 1.37, "above_valence_edge_in_r2scan_ev": 0.49}], "vertical_levels": [{"from_charge": "+2", "to_charge": "+3", "above_valence_edge_in_hse06_ev": -0.09, "below_conduction_edge_in_hse06_ev": 2.79, "notes_on_hse06": ["Here it lies within the valence band."]}, {"from_charge": "+2", "to_charge": "+1", "above_valence_edge_in_hse06_ev": 2.14, "below_conduction_edge_in_hse06_ev": 0.57}, {"from_charge": "+1", "to_charge": "+2", "above_valence_edge_in_hse06_ev": -0.25, "below_conduction_edge_in_hse06_ev": 2.95, "notes_on_hse06": ["Here it lies within the valence band."]}, {"from_charge": "0", "to_charge": "+1", "above_valence_edge_in_hse06_ev": 1.64, "below_conduction_edge_in_hse06_ev": 1.06}], "u_by_charge_in_hse06_ev": {"+2": -0.85, "+1": 2.71}, "states_in_hse06": [{"charge": "+3", "unpaired_electrons": 0, "lowest_of_the_charges_tried_at_fermi_levels": "below 1.33 eV", "formation_energy_in_r2scan_ev": 0.48, "correction_included_in_hse06_ev": 1.59, "bonds_of_the_added_Te": "O at 1.86, O at 1.92, O at 1.94, O at 1.97, O at 1.97, O at 1.98 Å", "unpaired_electrons_tried_in_either_method": [0], "starts": {"HSE06": 1, "r²SCAN": 11}, "largest_force_ev_per_angstrom": 0.03, "relaxed_positions_of_atoms_that_moved_over_0.15_angstrom": {"Ga7": [7.03, 3.71, 2.04], "In22": [0.96, 10.31, 9.09], "In29": [10.57, 2.71, 9.0], "O45": [8.73, 7.25, 3.98], "O46": [5.5, 4.8, 1.84], "O57": [10.03, 1.55, 5.24], "O59": [9.57, 9.65, 5.54], "O64": [5.76, 8.24, 4.47], "O65": [7.8, 0.54, 5.97], "O66": [0.14, 1.16, 7.73], "O74": [8.5, 1.74, 2.7], "Zn93": [10.59, 3.52, 5.36], "Te105": [9.63, 0.49, 6.71]}}, {"charge": "+2", "unpaired_electrons": 1, "carriers": "on or beside the defect", "formation_energy_in_r2scan_ev": 1.28, "correction_included_in_hse06_ev": 0.85, "bonds_of_the_added_Te": "O at 1.95, O at 1.98, O at 1.99, O at 2.00, O at 2.08, O at 2.39 Å", "atoms_with_most_spin": [{"atom": "Te105", "spin": 0.25}, {"atom": "O66", "spin": 0.19, "from_the_added_atom_angstrom": 2.4, "bonds": "In at 2.17, In at 2.21, In at 2.26, Te at 2.39 Å"}, {"atom": "O57", "spin": 0.17, "from_the_added_atom_angstrom": 2.0, "bonds": "Te at 1.95, Zn at 2.04, Zn at 2.06, In at 2.29 Å"}, {"atom": "O44", "spin": 0.13, "from_the_added_atom_angstrom": 2.0, "bonds": "Ga at 1.92, Zn at 1.97, Te at 2.00 Å"}], "unpaired_electrons_tried_in_either_method": [1], "starts": {"HSE06": 1, "r²SCAN": 12}, "largest_force_ev_per_angstrom": 0.016, "relaxed_positions_of_atoms_that_moved_over_0.15_angstrom": {"Ga14": [8.89, 8.33, 6.8], "In22": [0.97, 10.38, 9.09], "In29": [10.61, 2.67, 8.97], "O65": [7.75, 0.55, 5.99], "Zn93": [10.56, 3.54, 5.37]}}, {"charge": "+1", "unpaired_electrons": 0, "carriers": "on or beside the defect", "lowest_of_the_charges_tried_at_fermi_levels": "above 1.33 eV", "formation_energy_in_r2scan_ev": 1.46, "correction_included_in_hse06_ev": 0.3, "bonds_of_the_added_Te": "O at 1.98, O at 2.01, O at 2.08, O at 2.08, O at 2.09 Å", "unpaired_electrons_tried_in_either_method": [0, 2], "starts": {"HSE06": 1, "r²SCAN": 20}, "largest_force_ev_per_angstrom": 0.022, "relaxed_positions_of_atoms_that_moved_over_0.15_angstrom": {"Ga14": [8.83, 8.28, 6.77], "In22": [1.04, 10.4, 9.14], "In24": [3.62, 1.12, 1.46], "O44": [8.95, 9.74, 7.94], "O57": [9.74, 1.66, 5.04], "O59": [9.18, 9.46, 5.35], "O64": [5.91, 8.43, 4.24], "O65": [7.75, 0.52, 6.01], "O66": [0.71, 1.51, 8.36], "O78": [2.03, 0.96, 10.7], "O84": [7.04, 8.03, 6.87], "Zn93": [10.5, 3.49, 5.41], "Zn102": [10.18, 1.35, 3.11], "Te105": [9.65, 0.38, 6.59]}}, {"charge": "0", "unpaired_electrons": 1, "carriers": "on or beside the defect", "formation_energy_in_r2scan_ev": 4.1, "bonds_of_the_added_Te": "O at 2.00, O at 2.08, O at 2.13, O at 2.14 Å", "atoms_with_most_spin": [{"atom": "Te105", "spin": 0.55}, {"atom": "O59", "spin": 0.1, "from_the_added_atom_angstrom": 2.1, "bonds": "Ga at 1.88, Ga at 1.90, Te at 2.08 Å"}], "other_minima": [{"uncorrected_energy_over_this_in_hse06_ev": -0.3, "unpaired_electrons": 1, "carriers": "some spread over the cell"}], "unpaired_electrons_tried_in_either_method": [1], "starts": {"HSE06": 2, "r²SCAN": 18}, "largest_force_ev_per_angstrom": 0.028, "relaxed_positions_of_atoms_that_moved_over_0.15_angstrom": {"Ga14": [8.81, 8.27, 6.76], "In22": [1.03, 10.4, 9.12], "O32": [6.08, 5.81, 4.49], "O44": [9.04, 9.72, 7.92], "O51": [8.36, 2.27, 8.56], "O53": [9.55, 4.43, 9.89], "O57": [9.78, 1.58, 4.93], "O59": [9.03, 9.46, 5.3], "O60": [5.68, 2.84, 8.62], "O64": [6.0, 8.52, 4.16], "O65": [7.74, 0.62, 6.07], "O66": [0.66, 1.52, 8.38], "O78": [2.03, 0.96, 10.67], "O84": [7.02, 8.07, 6.89], "Zn93": [10.48, 3.43, 5.36], "Zn99": [7.59, 4.03, 9.34], "Zn101": [8.34, 1.34, 0.63], "Zn102": [10.15, 1.33, 3.01], "Te105": [9.82, 0.33, 6.49]}}]}